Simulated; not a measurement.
{"formula": "BaCa6O(PO4)4", "space_group": "R-3m", "property": "refractive index and optical absorption", "method": {"name": "r²SCAN by independent particles, moved to HSE06's gap, without excitons, local fields, phonons or spin–orbit coupling", "program": "dft", "known_error": "In our tests on 54 crystals with direct gaps over 1.2 eV, it missed the refractive index measured below the gap by 3% on average, while Abbe numbers were about a quarter too high, and absorption near the edge was often only half the measured."}, "notes": ["The onsets share the error of HSE06's gap. In our tests on 19 crystals other than halides to which it gave over 6 eV, HSE06 missed the measured gap, mostly an edge of absorption, by 0.65 eV on average, and was usually too narrow.", "The remaining notes are on the crystal's structure and ground state.", "A measured crystal that otherwise matches it is reported with a distortion to a lower symmetry, which the calculated one lacks.", "The gap in r²SCAN is typically 20 to 30% too narrow, by our tests."], "structure": {"cell": {"a": 7.095, "c": 25.053}, "sites": [["Ba", "3a", 0, 0, 0], ["Ca", "18h", 0.1553, 0.8447, 0.4361], ["P", "6c", 0, 0, 0.1334], ["P", "6c", 0, 0, 0.317], ["O", "3b", 0, 0, 0.5], ["O", "6c", 0, 0, 0.1951], ["O", "6c", 0, 0, 0.3792], ["O", "18h", 0.1173, 0.8827, 0.7048], ["O", "18h", 0.1187, 0.8813, 0.1146]], "relaxed_in": "r²SCAN", "starting_structure": "a calculated one from the Open Quantum Materials Database"}, "values": {"refractive_index_at_long_wavelengths": 1.68, "electronic_permittivity": 2.83, "refractive_index_at_589_nm": 1.7, "refractive_index_at_589_nm_by_polarisation": {"across c": 1.7, "along c": 1.69}, "birefringence_at_long_wavelengths": 0.005, "birefringence_at_589_nm": 0.005, "abbe_number": 67, "onset_of_direct_absorption_at_1_per_μm_eV": 6.2, "onset_above_band_gap_eV": 0.13, "onset_of_direct_absorption_at_10_per_μm_eV": 7.53, "direct_absorption_at_589_nm_per_μm": 0, "efficiency_of_an_ideal_solar_cell_0.5_μm_thick_by_direct_absorption_percent": 0.0}, "ground_state": {"method": "r²SCAN", "program": "dft", "energy_above_hull_meV_per_atom": 0, "magnetic_order": "none"}, "notes_on_the_results": {"notes": ["Every transition is moved up by 1.07 eV, which makes the least direct gap 6.07 eV, as in HSE06. That is also its band gap, to within 0.02 eV.", "The transition across r²SCAN's least direct gap, at Γ, is weak: its Kane energy 2|p|²/m is 0.74 eV, as a mean over polarisations (1.1 across c and 0.00 along c). That is summed over the 2 transitions within about 0.03 eV of the lowest. The first transition at that point whose mean Kane energy is 1 eV or more lies 2.17 eV higher.", "Some polarisation reaches 1 per μm at 6.13 eV, and at 6.98 eV all of them do, a spread of 0.84 eV. By axis, it is first reached at 6.13 eV across c and 6.98 eV along c. In between, the strongest absorption falls back to 1.7 per μm, at 6.94 eV.", "Up to 13 eV, the mean ε₂, smoothed by 0.1 eV, has peaks of 3.9 at 10.0 eV and 3.8 at 10.9 eV."]}, "run_times": {"this_property": ["HSE06 single point with band energies (28 atoms, 16 k-points, bands at 2 k-points): 23 s on 16 vCPUs (AMD EPYC).", "r²SCAN single point with independent-particle optics, 2 runs (28 atoms, 4×4×4 k-mesh): 34 s (1 k-point for the optics, 87 empty bands) and 14 min (115 empty bands, k·p interpolation between the k-points) on 4 vCPUs (AMD EPYC).", "Together these used 63 vCPU-minutes."]}}